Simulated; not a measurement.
{"formula": "CdZnTe2", "space_group": "Cm", "property": "point defect", "of": {"defect": "Li on Zn's site", "site": ["Zn", "2a", 0.4938, 0, 0.4858]}, "method": {"name": "DD-RSH-CAM supercell at one k-point, with the atoms held where r²SCAN+rVV10 left them after a search in PBEsol, and corrected for its size", "program": "VASP 6.6.1, with our DFT code for the band gap and the permittivities, and pydefect 0.10.1 for the correction", "known_error": "Four deep acceptors' levels were 0.4 to 1.2 eV deeper than measured."}, "notes": ["This Li has no valence electron left to give once the defect's charge is −1, so at +1 the further holes are on the host's atoms, some of which may have formed a new bond. Only the nearest neighbours are listed, so longer bonds may be left out.", "The remaining notes are on the crystal's structure and ground state.", "The gap in r²SCAN+rVV10 is typically 20 to 30% too narrow, by our tests.", "With spin–orbit coupling a gap in r²SCAN+rVV10 is usually too narrow, so it needn't be nearer the real one than the gap without."], "caution": "Some of these results are doubtful; see the notes after them.", "values": {"host_band_gap_eV": 2.26, "stable_charges": [1, -1], "further_charges_may_be_stable": true, "transition_levels": [{"charges": "+1/-1", "above_valence_band_eV": 0.05, "below_conduction_band_eV": 2.2}]}, "structure": {"cell": {"a": 14.74, "b": 4.433, "c": 7.747, "beta": 99.74}, "sites": [["Cd", "2a", 0, 0, 0], ["Cd", "2a", 0.2449, 0, 0.7371], ["Zn", "2a", 0.4938, 0, 0.4858], ["Zn", "2a", 0.7488, 0, 0.2468], ["Te", "2a", 0.1938, 0, 0.0712], ["Te", "2a", 0.4383, 0, 0.7911], ["Te", "2a", 0.6753, 0, 0.5347], ["Te", "2a", 0.9306, 0, 0.3174]], "relaxed_in": "r²SCAN+rVV10", "starting_structure": "a calculated one from the Alexandria database"}, "ground_state": {"method": "r²SCAN+rVV10", "program": "our DFT code", "energy_above_hull_meV_per_atom": 8, "magnetic_order": "none"}, "notes_on_the_results": {"notes": ["Charges from +1 to −1 were calculated, in a supercell of 48 atoms whose images lie 11.8 Å apart. There, at one mean-value k-point, away from Γ, VASP relaxed nine defect structures with PBEsol, and then, with r²SCAN+rVV10, the best at each charge that the defect held. A relaxation stops, often at its first step in the second functional, once it is predicted to gain under 4 meV more in the first or 8 meV in the second, and that gain is counted. One that runs out of steps may have up to 50 meV left. The size correction (after Kumagai and Oba) uses a static permittivity of 10.5 to 10.6 by axis. Of two sites it is on the one that is lowest at a charge of −1, by 0.00 eV in PBEsol. Its other charges were started only there, and on another site its levels may differ.", "VASP then ran DD-RSH-CAM on three of the defect's structures and on the perfect cell, with the atoms held. Those are the states that were stable in r²SCAN or might become so, and the hybrid hasn't tested any other charge. The valence-band top is the perfect cell's highest level, moved by r²SCAN's step from its k-point to the true top, and the gap of 2.3 eV is DD-RSH-CAM's by our DFT code. These values leave out spin–orbit coupling, which narrows the ground state's gap by 0.25 eV. DD-RSH-CAM's share of exact exchange falls from 100% at short range to 13% at long range, which is the inverse of the crystal's electronic permittivity, and is half way between at 0.4 Å.", "As the Fermi level rises through the gap, the defect's charge goes from +1 to −1. (+1/−1) lies 0.05 eV above the valence-band top and 2.20 eV below the conduction-band bottom. It takes more than one electron at once, but there the charge 0 lies 0.01 eV higher by a hydrogen-like estimate, so near that a negative U isn't shown.", "Counting from the valence-band top, the study from r²SCAN+rVV10's energies, in HSE06's gap of 1.8 eV, has (0/−1) shallow, about 0.044 eV from the valence-band top by a hydrogen-like model.", "At a charge of −1, it has 4 Te at 2.67 to 2.70 Å, where Zn had 4 Te at 2.63 to 2.66 Å. At a charge of +1, it has 4 Te at 2.55 to 2.76 Å, where Zn had 4 Te at 2.63 to 2.66 Å, and lies 0.7 Å off the site, and one Te atom has moved 0.9 Å towards the defect's site.", "In DD-RSH-CAM some of the charge is in a band at a charge of 0, so that state is left out.", "These further numbers aren't settled. A state at a charge of 0 isn't counted, since some of the charge is in a band. If it is counted, then by DD-RSH-CAM's own states, at +1, 0 and −1, (0/−1) lies 0.29 eV above the valence-band top. The energy of so spread a hole depends on the cell. At its one k-point, the perfect crystal's highest filled level lies 0.13 eV below the valence-band top, and the hole gains up to 0.21 eV by exchange with itself.", "A charge of 0 came out stable in r²SCAN, and here its energy is only an estimate, so the level that skips it may be false.", "The level (+1/−1) lies so near the valence-band top that the charge +1 may not be stable.", "Another form of this crystal is 4 meV per atom lower, so this one may be unstable to a distortion that this supercell can't hold."]}, "run_times": {"this_property": ["Our DFT code, r²SCAN DFPT permittivity and Born charges with their ground state (8 atoms, 96 k-points, 432-point k-mesh for the density and further k-points of its own for the field's response): 2.3 min on 16 vCPUs (AMD EPYC).", "Our DFT code, RPA@r²SCAN dielectric matrix at one q-point with its ground state (8 atoms, 3 k-points, 1,041 empty bands, 150 eV screening cutoff): 33 s on 16 vCPUs (AMD EPYC).", "Our DFT code, DD-RSH-CAM single point (8 atoms, 72 k-points): 3.9 min on 16 vCPUs (AMD EPYC).", "Our DFT code, r²SCAN single point, 2 runs (8 atoms): 8 s (36 k-points) and 20 s (160 k-points) on 4 vCPUs (AMD EPYC).", "Our DFT code, r²SCAN single point with band energies, 3 runs (8 atoms): from 9 s (36 k-points, bands at 11 k-points) to 29 s (36 k-points, bands at 100 k-points) on 4 vCPUs (AMD EPYC), summing to 56 s.", "Our DFT code, HSE06 single point (8 atoms, 72 k-points): 2.2 min on 16 vCPUs (AMD EPYC).", "Our DFT code, r²SCAN DFPT Γ-point phonons, permittivity and Born charges with their ground state (8 atoms, 96 k-points, 432-point k-mesh for the density and further k-points of its own for the field's response): 3.7 min on 16 vCPUs (AMD EPYC).", "pydefect, finite-size charge corrections, 10 runs: 2 to 3 s each on 4 vCPUs, summing to 25 s.", "Its runs, timed or not, include those on the perfect crystal, and the semilocal search for the defect's structures."]}}